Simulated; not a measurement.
{"material": "amorphous Si₀.₈Tm₀.₂O₁.₉ on In₂AsP", "family": "amorphous insulators on silicon, germanium and other cubic channels", "design": {"channel": "In2AsP", "host": "Si", "guest": "Tm", "share": 0.2, "nitrogen": 0}, "what": "one periodic stack of amorphous Si₀.₈Tm₀.₂O₁.₉ and In₂AsP(001), with two interfaces", "formula": "In48Tm12As20O126P20Si48", "method": "A stack is periodic, with two abrupt interfaces on In₂AsP(001), and has no native oxide, interlayer, hydrogen or fixed charge. Both of the channel's faces end in In. The insulator has just enough extra anions to take the electrons of the faces' cut bonds. The channel is an unstrained, ordered cell of eight atoms, and not a random alloy. The insulator was melted and quenched between the faces by the learned potential PET-MAD, with every mass set to 25 u, under restraints that keep the channel whole, its back bonds free of anions, the anions apart and the film unpolarised. Then r²SCAN relaxed it for up to about eight steps at one k-point, with the channel's inner planes held, and lined up the two sides by the potentials at their atoms. The insulator's edges are medians over 6 cells of the glass alone, which PET-MAD quenched and r²SCAN relaxed. They are from PBE0 with 1/ε∞ of exact exchange, in one snapshot of PET-MAD's zero-point and 300 K vibrations. The channel's edges are HSE06's at r²SCAN's lattice, with the valence edge raised as spin–orbit coupling raises r²SCAN's. The code is our DFT code, but for the channel's lattice and spin–orbit shift and the glass's ε∞, which are VASP's.", "check_against_measurements": {"summary": "This method failed its check, against internal photoemission from one group on 12 channels and photoemission from seven groups on silicon. Between channels, a change in the insulator's conduction edge over the channel's valence edge was 0.68 eV off (root mean square), where 0.5 was allowed and predicting no change gives 0.70. A change of insulator was 0.69 eV off for electrons, against 0.64, and 0.87 for holes, against 0.92. Without silica, both were about twice as far off as predicting no change. Against internal photoemission, the conduction edges of insulators other than silica lay 0.5 eV too low on silicon, on average, and 0.5 eV too high on germanium. Barriers for holes were 0.7 eV too high on average, and Al₂O₃'s and HfO₂'s on silicon 0.9 to 2.3 eV too high. Nine of the alloy channels weren't compared, SiGe among them. The channel's gap, which the barrier for electrons subtracts, is unchecked, as are the density, the permittivity and the bonds.", "properties": {}}, "known_limit": "Where our DFT code holds a lanthanide's 4f shell in the core, it uses pslibrary's PAW files with an added f projector. That projector was set by agreement with VASP, so a repeat in VASP isn't wholly independent.", "caveats": ["The potential feels no long-range field, and it sets where the ions near the interface end up, and so the interface's dipole. Melting eight pairs again in r²SCAN moved their mean barriers by up to 0.7 eV, and the standard errors leave that out.", "A stack has a gap if r²SCAN gives it over 0.3 eV at its one k-point. The others are averaged in, and the mean is unsound if they are the majority.", "The learned potential treated Tm as Lu. DFT has Tm with its 4f shell in the core, so the edges leave out any 4f levels.", "By our own rule, a cell is partly crystallised if its cations' strongest Bragg peak is over half a perfect crystal's. Glassy ones have 0.15 to 0.4 of it, and some lie between.", "The hybrid's gaps of these glasses can miss those of real films by about 2 eV either way. Silica's is 9.9 eV against a measured 8.9 (Afanas'ev and Stesmans, 2000)."], "this_stack": {"electron_barrier_ev": 4.233, "hole_barrier_ev": 3.433, "r2scan_gap_at_one_k_point_ev": 1.195}, "mean_of_all_stacks": {"electron_barrier_ev": 4.36, "hole_barrier_ev": 3.303, "percent_with_a_gap": 100.0}, "partly_crystallised": false, "strongest_bragg_peak_of_the_cations": 0.17, "mean_atom_of_the_channel_faces": {"bonds_to_insulator_anions": 2.5, "bonds_to_insulator_cations": 0.188, "bonds_along_the_face": 0.0, "share_with_under_four_bonds": 0.062}, "largest_force_left_ev_angstrom": 0.114, "quench_ps": 13.8, "structure_from_learned_potential": {"lattice_angstrom": [[12.012, 0.0, 0.0], [0.0, 12.012, 0.0], [0.0, 0.0, 35.179]], "sites_fractional": [["In", 0.0183, 0.9887, 0.424], ["In", 0.2269, 0.2269, 0.4264], ["In", 0.0064, 0.5074, 0.4135], ["In", 0.2563, 0.7259, 0.4384], ["In", 0.4639, 0.9773, 0.441], ["In", 0.7794, 0.2684, 0.4251], ["In", 0.4885, 0.4846, 0.4224], ["In", 0.7759, 0.7621, 0.4231], ["P", 0.1349, 0.3706, 0.3828], ["As", 0.3889, 0.1271, 0.3889], ["P", 0.1394, 0.8623, 0.3809], ["As", 0.3774, 0.6296, 0.3844], ["P", 0.6331, 0.3737, 0.3864], ["As", 0.8847, 0.1208, 0.3853], ["P", 0.6234, 0.883, 0.3939], ["As", 0.8698, 0.6273, 0.3751], ["In", 0.0064, 0.2483, 0.3404], ["In", 0.2493, 0.0019, 0.3441], ["In", 0.0123, 0.7574, 0.3395], ["In", 0.2513, 0.5043, 0.3405], ["In", 0.508, 0.2486, 0.3425], ["In", 0.7437, 0.0007, 0.3436], ["In", 0.51, 0.7569, 0.3433], ["In", 0.7393, 0.4964, 0.339], ["P", 0.125, 0.125, 0.2988], ["As", 0.375, 0.375, 0.2988], ["P", 0.125, 0.625, 0.2988], ["As", 0.375, 0.875, 0.2988], ["P", 0.625, 0.125, 0.2988], ["As", 0.875, 0.375, 0.2988], ["P", 0.625, 0.625, 0.2988], ["As", 0.875, 0.875, 0.2988], ["In", 0.004, 0.0, 0.2561], ["In", 0.246, 0.25, 0.2561], ["In", 0.004, 0.5, 0.2561], ["In", 0.246, 0.75, 0.2561], ["In", 0.504, 0.0, 0.2561], ["In", 0.746, 0.25, 0.2561], ["In", 0.504, 0.5, 0.2561], ["In", 0.746, 0.75, 0.2561], ["P", 0.125, 0.375, 0.2134], ["As", 0.375, 0.125, 0.2134], ["P", 0.125, 0.875, 0.2134], ["As", 0.375, 0.625, 0.2134], ["P", 0.625, 0.375, 0.2134], ["As", 0.875, 0.125, 0.2134], ["P", 0.625, 0.875, 0.2134], ["As", 0.875, 0.625, 0.2134], ["In", 0.004, 0.25, 0.1707], ["In", 0.246, 0.0, 0.1707], ["In", 0.004, 0.75, 0.1707], ["In", 0.246, 0.5, 0.1707], ["In", 0.504, 0.25, 0.1707], ["In", 0.746, 0.0, 0.1707], ["In", 0.504, 0.75, 0.1707], ["In", 0.746, 0.5, 0.1707], ["P", 0.125, 0.125, 0.128], ["As", 0.375, 0.375, 0.128], ["P", 0.125, 0.625, 0.128], ["As", 0.375, 0.875, 0.128], ["P", 0.625, 0.125, 0.128], ["As", 0.875, 0.375, 0.128], ["P", 0.625, 0.625, 0.128], ["As", 0.875, 0.875, 0.128], ["In", 0.987, 0.0223, 0.0843], ["In", 0.245, 0.2495, 0.085], ["In", 0.9935, 0.5073, 0.084], ["In", 0.2393, 0.7584, 0.0895], ["In", 0.4932, 0.0122, 0.0844], ["In", 0.7346, 0.258, 0.0844], ["In", 0.4976, 0.5086, 0.0856], ["In", 0.7379, 0.7566, 0.0896], ["P", 0.119, 0.3744, 0.0439], ["As", 0.3818, 0.149, 0.0358], ["P", 0.1275, 0.8919, 0.0494], ["As", 0.3727, 0.6486, 0.047], ["P", 0.6131, 0.3866, 0.041], ["As", 0.8574, 0.1461, 0.0373], ["P", 0.6228, 0.8818, 0.0488], ["As", 0.8494, 0.6319, 0.0455], ["In", 0.988, 0.287, 0.9938], ["In", 0.2226, 0.0326, 0.006], ["In", 0.992, 0.7724, 0.0157], ["In", 0.2396, 0.5176, 0.0122], ["In", 0.4832, 0.3164, 0.9866], ["In", 0.7596, 0.9708, 0.0015], ["In", 0.517, 0.7566, 0.0036], ["In", 0.7209, 0.5093, 0.9915], ["Si", 0.8854, 0.7906, 0.5625], ["Tm", 0.7271, 0.8054, 0.7803], ["O", 0.8156, 0.6356, 0.8645], ["O", 0.3692, 0.6907, 0.7356], ["Si", 0.5144, 0.392, 0.6206], ["O", 0.8364, 0.8078, 0.9069], ["O", 0.8161, 0.6822, 0.5427], ["O", 0.3408, 0.4876, 0.6923], ["Tm", 0.4676, 0.5607, 0.723], ["Si", 0.2503, 0.5316, 0.7849], ["O", 0.4428, 0.4441, 0.4744], ["O", 0.2407, 0.5865, 0.5918], ["O", 0.1159, 0.1879, 0.6898], ["O", 0.1212, 0.4306, 0.6806], ["O", 0.2129, 0.997, 0.6833], ["O", 0.1753, 0.1148, 0.6176], ["O", 0.0351, 0.0642, 0.5605], ["O", 0.3769, 0.4705, 0.9766], ["O", 0.9546, 0.7835, 0.8402], ["Tm", 0.2192, 0.9859, 0.4838], ["O", 0.2478, 0.664, 0.7945], ["O", 0.1886, 0.5176, 0.7442], ["O", 0.5273, 0.3288, 0.8201], ["Si", 0.9329, 0.3862, 0.4926], ["Si", 0.8463, 0.5226, 0.7095], ["Si", 0.846, 0.6292, 0.5006], ["Tm", 0.5849, 0.155, 0.6067], ["O", 0.4489, 0.842, 0.6451], ["O", 0.572, 0.7245, 0.7929], ["Tm", 0.4121, 0.8202, 0.904], ["Tm", 0.6524, 0.9594, 0.8705], ["O", 0.884, 0.2728, 0.5093], ["O", 0.4604, 0.1245, 0.5671], ["O", 0.368, 0.8382, 0.7932], ["Si", 0.8161, 0.7388, 0.9458], ["O", 0.4464, 0.8848, 0.9688], ["O", 0.3867, 0.6683, 0.9325], ["Tm", 0.0529, 0.7381, 0.7145], ["Si", 0.9987, 0.5682, 0.9685], ["O", 0.8381, 0.0671, 0.523], ["Si", 0.9694, 0.6975, 0.8031], ["O", 0.826, 0.9454, 0.6491], ["Si", 0.9434, 0.071, 0.8841], ["O", 0.7024, 0.229, 0.5452], ["Si", 0.4972, 0.8293, 0.805], ["O", 0.8145, 0.111, 0.7141], ["Si", 0.9457, 0.9248, 0.6674], ["Si", 0.3693, 0.5841, 0.5811], ["O", 0.5591, 0.9247, 0.7751], ["O", 0.7142, 0.555, 0.7014], ["Si", 0.3474, 0.5078, 0.5001], ["O", 0.005, 0.0436, 0.6573], ["O", 0.4106, 0.9624, 0.7171], ["O", 0.5045, 0.8667, 0.8491], ["O", 0.9959, 0.3012, 0.6361], ["O", 0.2466, 0.8191, 0.6138], ["O", 0.5797, 0.4384, 0.6602], ["O", 0.2693, 0.4109, 0.5191], ["O", 0.8465, 0.6907, 0.784], ["O", 0.9253, 0.9174, 0.7146], ["O", 0.668, 0.4892, 0.8836], ["O", 0.9693, 0.6792, 0.4942], ["O", 0.2595, 0.8892, 0.8934], ["O", 0.4338, 0.4854, 0.6053], ["Si", 0.8978, 0.3477, 0.7668], ["O", 0.1756, 0.0635, 0.4316], ["Si", 0.8922, 0.0257, 0.7412], ["Si", 0.5399, 0.966, 0.9489], ["O", 0.6576, 0.187, 0.6723], ["O", 0.0106, 0.5296, 0.6252], ["O", 0.5557, 0.6057, 0.9744], ["O", 0.0635, 0.3867, 0.5026], ["O", 0.9614, 0.2906, 0.7291], ["O", 0.8111, 0.262, 0.7835], ["O", 0.0127, 0.3048, 0.9368], ["O", 0.9363, 0.9294, 0.9855], ["Tm", 0.8027, 0.1332, 0.8211], ["O", 0.1888, 0.4599, 0.8167], ["Si", 0.0279, 0.7517, 0.4615], ["O", 0.1661, 0.2532, 0.757], ["Si", 0.651, 0.5565, 0.6605], ["O", 0.1347, 0.8225, 0.475], ["O", 0.4701, 0.2743, 0.6362], ["O", 0.0079, 0.5791, 0.8219], ["O", 0.6404, 0.9961, 0.6125], ["O", 0.0955, 0.6131, 0.9972], ["Si", 0.5493, 0.7782, 0.6655], ["Si", 0.8392, 0.7689, 0.8624], ["Si", 0.5334, 0.9264, 0.7292], ["O", 0.9312, 0.833, 0.4426], ["O", 0.0311, 0.0237, 0.4867], ["O", 0.3801, 0.4854, 0.7851], ["Si", 0.1351, 0.0864, 0.6604], ["O", 0.4781, 0.4763, 0.9136], ["O", 0.0673, 0.01, 0.8792], ["O", 0.4207, 0.184, 0.8668], ["Si", 0.6745, 0.1186, 0.7117], ["O", 0.5431, 0.6405, 0.6683], ["O", 0.2559, 0.1035, 0.9092], ["Si", 0.7818, 0.1845, 0.5109], ["Si", 0.1803, 0.9901, 0.904], ["O", 0.9104, 0.3847, 0.4462], ["O", 0.6278, 0.0409, 0.9705], ["O", 0.7612, 0.6143, 0.9358], ["O", 0.0549, 0.5213, 0.9302], ["O", 0.1571, 0.2491, 0.5555], ["Si", 0.5939, 0.4083, 0.91], ["O", 0.9733, 0.7213, 0.5873], ["O", 0.5935, 0.2896, 0.8894], ["O", 0.4041, 0.5647, 0.537], ["Tm", 0.1304, 0.6901, 0.6209], ["Si", 0.0132, 0.4233, 0.653], ["Si", 0.7831, 0.5442, 0.8951], ["Tm", 0.5056, 0.278, 0.699], ["O", 0.8838, 0.4283, 0.6763], ["O", 0.3653, 0.2595, 0.7823], ["O", 0.2493, 0.0492, 0.5483], ["O", 0.4027, 0.0167, 0.5012], ["O", 0.3497, 0.2157, 0.7102], ["O", 0.6102, 0.3587, 0.5898], ["O", 0.9336, 0.178, 0.8574], ["O", 0.5176, 0.396, 0.7453], ["Si", 0.5408, 0.2307, 0.8521], ["O", 0.94, 0.88, 0.5343], ["O", 0.4071, 0.9125, 0.5717], ["O", 0.0215, 0.8193, 0.6596], ["O", 0.8423, 0.4585, 0.7496], ["Si", 0.2901, 0.1993, 0.7501], ["O", 0.6673, 0.8012, 0.646], ["Si", 0.2768, 0.97, 0.7233], ["Tm", 0.8673, 0.5643, 0.5927], ["O", 0.6359, 0.9893, 0.7088], ["O", 0.941, 0.6947, 0.9602], ["Si", 0.7375, 0.3166, 0.5794], ["O", 0.4642, 0.0346, 0.9171], ["O", 0.7264, 0.5794, 0.6253], ["Si", 0.4502, 0.3641, 0.7841], ["O", 0.0698, 0.1161, 0.9917], ["O", 0.9264, 0.6255, 0.7061], ["O", 0.0533, 0.7472, 0.7729], ["Si", 0.4467, 0.5594, 0.9489], ["Si", 0.0118, 0.0228, 0.964], ["O", 0.8252, 0.4102, 0.5729], ["O", 0.9092, 0.4762, 0.9841], ["O", 0.2251, 0.8497, 0.7387], ["O", 0.7861, 0.8483, 0.5856], ["O", 0.5567, 0.8027, 0.7116], ["O", 0.0078, 0.0917, 0.7491], ["Si", 0.3849, 0.1466, 0.9098], ["O", 0.8687, 0.4453, 0.9024], ["O", 0.718, 0.184, 0.471], ["O", 0.1711, 0.6409, 0.6818], ["Si", 0.2114, 0.519, 0.6979], ["O", 0.4285, 0.7021, 0.592], ["O", 0.6363, 0.3889, 0.9537], ["O", 0.821, 0.9894, 0.7778], ["Si", 0.3911, 0.0283, 0.5479], ["O", 0.2619, 0.0657, 0.7552], ["O", 0.8684, 0.4974, 0.5072], ["O", 0.3339, 0.8757, 0.4506], ["O", 0.5949, 0.8769, 0.9191], ["O", 0.4073, 0.2346, 0.9428], ["Si", 0.9988, 0.4104, 0.9098], ["O", 0.7366, 0.8298, 0.84], ["O", 0.0806, 0.6572, 0.4326], ["O", 0.9933, 0.3752, 0.7972], ["Si", 0.9613, 0.0117, 0.5255], ["Si", 0.0572, 0.4554, 0.8265], ["O", 0.5976, 0.1799, 0.7413], ["O", 0.7674, 0.2294, 0.6128], ["Si", 0.3761, 0.8215, 0.6048], ["Tm", 0.8592, 0.2347, 0.6628], ["O", 0.2114, 0.2248, 0.4842], ["O", 0.2805, 0.5953, 0.4748], ["O", 0.8275, 0.0076, 0.8708], ["Si", 0.7254, 0.9014, 0.6221], ["O", 0.7481, 0.8015, 0.9778], ["O", 0.0542, 0.4026, 0.8685], ["Si", 0.1763, 0.3167, 0.5155], ["O", 0.7555, 0.6589, 0.4693], ["O", 0.9367, 0.0789, 0.9312], ["Si", 0.1537, 0.1223, 0.5716], ["Si", 0.0658, 0.2054, 0.7321], ["O", 0.6279, 0.1285, 0.8424], ["Si", 0.2972, 0.7581, 0.7655], ["O", 0.1298, 0.9648, 0.9483]]}, "structure_after_r2scan": {"lattice_angstrom": [[12.012, 0.0, 0.0], [0.0, 12.012, 0.0], [0.0, 0.0, 35.179]], "sites_fractional": [["In", 0.0139, 0.9797, 0.4229], ["In", 0.2272, 0.2174, 0.426], ["In", 0.0056, 0.5013, 0.412], ["In", 0.2555, 0.7122, 0.4382], ["In", 0.4634, 0.9641, 0.4401], ["In", 0.7816, 0.2631, 0.4219], ["In", 0.4874, 0.4757, 0.4212], ["In", 0.7735, 0.7505, 0.4226], ["P", 0.1374, 0.3662, 0.3828], ["As", 0.3902, 0.1192, 0.3892], ["P", 0.1389, 0.8553, 0.381], ["As", 0.3809, 0.6252, 0.3841], ["P", 0.633, 0.369, 0.3852], ["As", 0.8887, 0.1171, 0.3831], ["P", 0.624, 0.8769, 0.3937], ["As", 0.87, 0.6224, 0.3739], ["In", 0.0077, 0.2489, 0.3399], ["In", 0.2462, 0.9994, 0.3451], ["In", 0.0104, 0.755, 0.3393], ["In", 0.2507, 0.5032, 0.3406], ["In", 0.5045, 0.2447, 0.3423], ["In", 0.7428, 0.9989, 0.3436], ["In", 0.5096, 0.755, 0.3429], ["In", 0.7371, 0.4939, 0.3386], ["P", 0.125, 0.125, 0.2988], ["As", 0.375, 0.375, 0.2988], ["P", 0.125, 0.625, 0.2988], ["As", 0.375, 0.875, 0.2988], ["P", 0.625, 0.125, 0.2988], ["As", 0.875, 0.375, 0.2988], ["P", 0.625, 0.625, 0.2988], ["As", 0.875, 0.875, 0.2988], ["In", 0.004, 0.0, 0.2561], ["In", 0.246, 0.25, 0.2561], ["In", 0.004, 0.5, 0.2561], ["In", 0.246, 0.75, 0.2561], ["In", 0.504, 0.0, 0.2561], ["In", 0.746, 0.25, 0.2561], ["In", 0.504, 0.5, 0.2561], ["In", 0.746, 0.75, 0.2561], ["P", 0.125, 0.375, 0.2134], ["As", 0.375, 0.125, 0.2134], ["P", 0.125, 0.875, 0.2134], ["As", 0.375, 0.625, 0.2134], ["P", 0.625, 0.375, 0.2134], ["As", 0.875, 0.125, 0.2134], ["P", 0.625, 0.875, 0.2134], ["As", 0.875, 0.625, 0.2134], ["In", 0.004, 0.25, 0.1707], ["In", 0.246, 0.0, 0.1707], ["In", 0.004, 0.75, 0.1707], ["In", 0.246, 0.5, 0.1707], ["In", 0.504, 0.25, 0.1707], ["In", 0.746, 0.0, 0.1707], ["In", 0.504, 0.75, 0.1707], ["In", 0.746, 0.5, 0.1707], ["P", 0.125, 0.125, 0.128], ["As", 0.375, 0.375, 0.128], ["P", 0.125, 0.625, 0.128], ["As", 0.375, 0.875, 0.128], ["P", 0.625, 0.125, 0.128], ["As", 0.875, 0.375, 0.128], ["P", 0.625, 0.625, 0.128], ["As", 0.875, 0.875, 0.128], ["In", 0.9889, 0.0197, 0.0841], ["In", 0.2473, 0.2472, 0.0844], ["In", 0.9954, 0.506, 0.0838], ["In", 0.2428, 0.7549, 0.0887], ["In", 0.4951, 0.0103, 0.0838], ["In", 0.7366, 0.255, 0.0837], ["In", 0.4999, 0.5063, 0.0851], ["In", 0.7401, 0.7539, 0.089], ["P", 0.1207, 0.3723, 0.0434], ["As", 0.3842, 0.1462, 0.0346], ["P", 0.129, 0.8885, 0.0488], ["As", 0.3772, 0.6465, 0.0454], ["P", 0.6139, 0.3819, 0.0404], ["As", 0.859, 0.14, 0.0364], ["P", 0.6244, 0.8785, 0.0478], ["As", 0.8505, 0.6279, 0.0443], ["In", 0.9915, 0.279, 0.9936], ["In", 0.2249, 0.0278, 0.0052], ["In", 0.9949, 0.7675, 0.0147], ["In", 0.2439, 0.5139, 0.011], ["In", 0.486, 0.309, 0.9851], ["In", 0.7624, 0.9622, 0.0001], ["In", 0.525, 0.75, 0.0014], ["In", 0.7246, 0.4999, 0.9906], ["Si", 0.8866, 0.7687, 0.5605], ["Tm", 0.7375, 0.7872, 0.7784], ["O", 0.8236, 0.6259, 0.864], ["O", 0.3742, 0.6678, 0.7314], ["Si", 0.5134, 0.3655, 0.618], ["O", 0.8364, 0.7993, 0.9059], ["O", 0.8101, 0.6694, 0.5393], ["O", 0.3358, 0.4634, 0.6881], ["Tm", 0.4672, 0.5348, 0.7169], ["Si", 0.249, 0.5076, 0.7802], ["O", 0.4336, 0.4192, 0.4707], ["O", 0.243, 0.5585, 0.5879], ["O", 0.1139, 0.1695, 0.6879], ["O", 0.1181, 0.4006, 0.6755], ["O", 0.2162, 0.9793, 0.6812], ["O", 0.1752, 0.0991, 0.6158], ["O", 0.0268, 0.0491, 0.5606], ["O", 0.3801, 0.4628, 0.9751], ["O", 0.9643, 0.7761, 0.8413], ["Tm", 0.2152, 0.9736, 0.4812], ["O", 0.2498, 0.6403, 0.7894], ["O", 0.1842, 0.4928, 0.74], ["O", 0.5301, 0.3171, 0.8178], ["Si", 0.9294, 0.3733, 0.4916], ["Si", 0.8434, 0.5184, 0.7091], ["Si", 0.8406, 0.6114, 0.4983], ["Tm", 0.5742, 0.1247, 0.6065], ["O", 0.4538, 0.8184, 0.6413], ["O", 0.5821, 0.7097, 0.7921], ["Tm", 0.4155, 0.8107, 0.9014], ["Tm", 0.6581, 0.9487, 0.8686], ["O", 0.8832, 0.2524, 0.5019], ["O", 0.4509, 0.0997, 0.5665], ["O", 0.3747, 0.8126, 0.7903], ["Si", 0.8177, 0.7289, 0.9445], ["O", 0.4506, 0.8772, 0.9672], ["O", 0.3926, 0.6601, 0.9315], ["Tm", 0.0559, 0.7207, 0.7133], ["Si", 0.0017, 0.5619, 0.9684], ["O", 0.8332, 0.0507, 0.5206], ["Si", 0.9808, 0.6884, 0.8048], ["O", 0.828, 0.9373, 0.6472], ["Si", 0.9478, 0.0641, 0.8824], ["O", 0.6914, 0.2215, 0.5319], ["Si", 0.5041, 0.8131, 0.8024], ["O", 0.8214, 0.0891, 0.71], ["Si", 0.9485, 0.9023, 0.6651], ["Si", 0.3716, 0.559, 0.5775], ["O", 0.5618, 0.9071, 0.7716], ["O", 0.7099, 0.5398, 0.698], ["Si", 0.3433, 0.4862, 0.4975], ["O", 0.01, 0.0197, 0.6534], ["O", 0.4163, 0.9426, 0.7129], ["O", 0.5095, 0.8563, 0.846], ["O", 0.9667, 0.2737, 0.6386], ["O", 0.2464, 0.7873, 0.6137], ["O", 0.58, 0.415, 0.6569], ["O", 0.2659, 0.392, 0.5179], ["O", 0.8556, 0.6748, 0.7882], ["O", 0.9345, 0.9014, 0.7124], ["O", 0.6762, 0.477, 0.8821], ["O", 0.9644, 0.6572, 0.4897], ["O", 0.2617, 0.8807, 0.8918], ["O", 0.4382, 0.4598, 0.6007], ["Si", 0.8986, 0.342, 0.766], ["O", 0.171, 0.0554, 0.4296], ["Si", 0.899, 0.0103, 0.7389], ["Si", 0.5437, 0.9565, 0.9465], ["O", 0.6679, 0.1571, 0.6667], ["O", 0.0091, 0.4931, 0.6188], ["O", 0.5605, 0.5959, 0.9737], ["O", 0.0584, 0.3737, 0.5034], ["O", 0.9753, 0.2906, 0.7313], ["O", 0.8137, 0.2492, 0.7796], ["O", 0.0203, 0.2971, 0.9369], ["O", 0.9385, 0.923, 0.9839], ["Tm", 0.8084, 0.1238, 0.8184], ["O", 0.1893, 0.4365, 0.8124], ["Si", 0.0256, 0.7395, 0.4599], ["O", 0.175, 0.2325, 0.7547], ["Si", 0.6528, 0.5335, 0.6562], ["O", 0.1318, 0.8079, 0.4753], ["O", 0.4658, 0.2513, 0.6354], ["O", 0.0279, 0.5753, 0.8245], ["O", 0.6356, 0.9655, 0.6115], ["O", 0.0974, 0.6086, 0.9973], ["Si", 0.5526, 0.7546, 0.6626], ["Si", 0.8455, 0.7595, 0.8614], ["Si", 0.5382, 0.9042, 0.7257], ["O", 0.9281, 0.8219, 0.4423], ["O", 0.028, 0.0095, 0.4862], ["O", 0.3787, 0.4616, 0.78], ["Si", 0.1386, 0.0694, 0.6589], ["O", 0.4855, 0.4682, 0.9126], ["O", 0.0715, 0.0036, 0.8776], ["O", 0.4242, 0.1749, 0.865], ["Si", 0.6825, 0.0953, 0.7077], ["O", 0.5433, 0.6176, 0.6627], ["O", 0.26, 0.0946, 0.9079], ["Si", 0.7799, 0.1643, 0.5032], ["Si", 0.1833, 0.9822, 0.9026], ["O", 0.9065, 0.3859, 0.4456], ["O", 0.6339, 0.0307, 0.9673], ["O", 0.765, 0.6036, 0.9347], ["O", 0.0617, 0.5134, 0.931], ["O", 0.1511, 0.232, 0.5548], ["Si", 0.6001, 0.3982, 0.9087], ["O", 0.9746, 0.6921, 0.5824], ["O", 0.5969, 0.2804, 0.8875], ["O", 0.4063, 0.5433, 0.5332], ["Tm", 0.127, 0.6569, 0.6171], ["Si", 0.0007, 0.3978, 0.6518], ["Si", 0.7901, 0.5338, 0.8941], ["Tm", 0.5102, 0.2553, 0.6964], ["O", 0.8906, 0.4358, 0.6766], ["O", 0.375, 0.2342, 0.7797], ["O", 0.2412, 0.0294, 0.5467], ["O", 0.3971, 0.9967, 0.5003], ["O", 0.3547, 0.1913, 0.7078], ["O", 0.6074, 0.3201, 0.5883], ["O", 0.9376, 0.1711, 0.8556], ["O", 0.5206, 0.3739, 0.7421], ["Si", 0.5446, 0.2203, 0.8503], ["O", 0.938, 0.8629, 0.5332], ["O", 0.3971, 0.8877, 0.5696], ["O", 0.0169, 0.794, 0.6562], ["O", 0.8389, 0.4514, 0.7488], ["Si", 0.2964, 0.1753, 0.748], ["O", 0.676, 0.7772, 0.6464], ["Si", 0.2829, 0.949, 0.7205], ["Tm", 0.8667, 0.5296, 0.5854], ["O", 0.6424, 0.9661, 0.7056], ["O", 0.943, 0.6871, 0.9592], ["Si", 0.7291, 0.2791, 0.5719], ["O", 0.4686, 0.025, 0.9146], ["O", 0.727, 0.551, 0.6202], ["Si", 0.453, 0.344, 0.781], ["O", 0.0719, 0.1094, 0.9903], ["O", 0.9092, 0.6327, 0.71], ["O", 0.0571, 0.738, 0.7721], ["Si", 0.452, 0.5509, 0.9478], ["Si", 0.0144, 0.0162, 0.9623], ["O", 0.8229, 0.3684, 0.5725], ["O", 0.9122, 0.4695, 0.9836], ["O", 0.2325, 0.8278, 0.7352], ["O", 0.7944, 0.8271, 0.5864], ["O", 0.5578, 0.7797, 0.7085], ["O", 0.0099, 0.0815, 0.7474], ["Si", 0.3888, 0.1373, 0.9081], ["O", 0.8777, 0.4369, 0.9017], ["O", 0.7254, 0.1528, 0.4621], ["O", 0.1616, 0.6122, 0.6783], ["Si", 0.2049, 0.4903, 0.6936], ["O", 0.4288, 0.6775, 0.5888], ["O", 0.642, 0.3778, 0.9523], ["O", 0.8261, 0.9744, 0.7751], ["Si", 0.3824, 0.0045, 0.5465], ["O", 0.2693, 0.0418, 0.7534], ["O", 0.8639, 0.481, 0.5105], ["O", 0.33, 0.8648, 0.4472], ["O", 0.5962, 0.8655, 0.9167], ["O", 0.4124, 0.2246, 0.9412], ["Si", 0.0076, 0.4027, 0.9099], ["O", 0.7443, 0.8195, 0.8381], ["O", 0.0821, 0.6502, 0.4299], ["O", 0.9793, 0.3754, 0.8006], ["Si", 0.9567, 0.9953, 0.5244], ["Si", 0.0617, 0.4459, 0.827], ["O", 0.6059, 0.1586, 0.7366], ["O", 0.7562, 0.1704, 0.5979], ["Si", 0.3744, 0.7946, 0.6028], ["Tm", 0.8554, 0.1475, 0.6457], ["O", 0.2016, 0.2083, 0.4834], ["O", 0.2763, 0.5748, 0.4725], ["O", 0.833, 0.9993, 0.869], ["Si", 0.7271, 0.878, 0.6215], ["O", 0.7482, 0.791, 0.9764], ["O", 0.0667, 0.3949, 0.8692], ["Si", 0.1702, 0.3004, 0.515], ["O", 0.7507, 0.6358, 0.4663], ["O", 0.9399, 0.0724, 0.9294], ["Si", 0.1485, 0.1047, 0.5701], ["Si", 0.0685, 0.1959, 0.7304], ["O", 0.632, 0.1187, 0.8405], ["Si", 0.3039, 0.7348, 0.7618], ["O", 0.1322, 0.9579, 0.9468]]}, "definitions": "The barrier for holes is the channel's valence edge less the insulator's, and that for electrons is the insulator's conduction edge less the channel's. By our own rule, the glass's valence edge passes over one filled level for every 20 anions, which in oxides usually puts it 0.2 to 0.7 eV under the highest, and with nitrogen can put it further. Its conduction edge passes over up to as many empty levels that are spread over fewer than ten atoms.", "run_times": ["r²SCAN and HSE06 on the channel's crystal in our DFT code (8 atoms): 118 s on 16 vCPUs (AMD EPYC).", "melt, quench and vibrations of the glass with PET-MAD, 6 runs (116 atoms): 1,670 to 2,416 s each on 4 vCPUs (AMD EPYC, Intel Xeon).", "r²SCAN relaxation of the glass in our DFT code, 6 runs (116 atoms): 146 to 759 s each on 16 vCPUs (AMD EPYC, Intel Xeon).", "levels of the glass in our DFT code, once with HSE06 and twice with dielectric-dependent PBE0, 6 runs (116 atoms): 254 to 1,258 s each on 16 vCPUs (AMD EPYC, Intel Xeon).", "melt and quench of the insulator on the channel with PET-MAD, 10 runs (274 atoms): 614 to 1,724 s each on 16 vCPUs (AMD EPYC, Intel Xeon).", "r²SCAN relaxation of the stack in our DFT code, 10 runs (274 atoms): 317 to 895 s each on 16 vCPUs (AMD EPYC, Intel Xeon)."]}